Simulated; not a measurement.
{"title": "Electromigration barriers: the Al adatom on HfAl(001)", "crystal": {"formula": "HfAl", "structure": "CrB type", "space group": "Cmcm (63)", "r²SCAN conventional cell's edges in Å, and its angles": [3.25, 10.82, 4.272, 90.0, 90.0, 90.0]}, "face": "An ideal cut, bare and relaxed, with no search for a reconstruction or segregation. It has Al and Hf outermost.", "method": "Plane-wave PAW DFT, in a periodic slab of 70 atoms, 8.7 Å thick, with its lowest layers held, about 15 Å of vacuum and a dipole correction, at the perfect crystal's lattice at 0 K, with no spin–orbit coupling or zero-point energy. The learned potential PET-MAD proposed the starting structures, and gives none of the values. Structures and vibrations are r²SCAN's, without spin, with 0.25 eV of Gaussian smearing and k-points about 0.19 Å⁻¹ apart. Energies are single points on an interpolated mesh that is twice as fine, extrapolated from 0.15 eV of smearing to none, each with a search for lower electronic and magnetic states at 0.29 Å⁻¹. PBEsol and RPBE take those structures, scaled to their own volumes of the crystal. The smooth cutoff's middle is 360 eV in r²SCAN and 360 eV in the others.", "lab_check": "This method missed its lab check. The main method differed from 11 measured barriers of a metal's own adatom, on faces of Al, Cu, Ir, Rh and W, by 22% on average (9 too high), and gave no value for 1 more. Our limit for passing is 20%. Vacancies, formation energies and compounds' faces are unchecked.", "our_tests": "In r²SCAN, on pure metals, larger slabs moved 47 defects' easiest barriers on average by 5% of their mean size (0.29 eV at most, and 8 by over 10%), their formation energies by 10% (0.22 eV, and 22), and 39 activation energies by 4% (0.28 eV, and 7). Denser k-points moved barriers and activation energies by under 1% on average, and δD's prefactor by up to twofold. Compounds' faces weren't tested so. A search can miss a lower form or route. ", "about": "As this defect travels it carries 1 Al atom with it. A migration barrier is the highest saddle of the lowest route found on which the defect advances without end, over the lowest form that has the same atoms, which needn't lie on that route. How much it carries depends on its number too, so the activation energy adds its formation energy, with atoms taken from or given to the bulk. That is an effective energy at 300 °C, with the chemical potentials that the bulk's single defects set at the exact composition. δD is its number per area in equilibrium, with its vibrations' entropy, times its diffusion coefficient and an atom's volume, on a terrace with no steps or thermal expansion. Neither δD nor the activation energy is given where it forms for under 0.15 eV in this slab, since a face with so cheap a defect wouldn't stay as it was cut. Rates are from classical harmonic transition-state theory, with the forms in equilibrium with each other, and are poor for barriers under about 0.15 eV. All methods use r²SCAN's vibrations of all the free atoms, in which any mode under 0.6 THz counts as that, but for a saddle's unstable one. Diffusion is that of a walk on the listed hops. A hop with no prefactor of its own takes that of r²SCAN's limiting one, and a form with no vibrations of its own takes the entropy of r²SCAN's lowest. The walk's count of parallel paths can be threefold off. The temperatures stand for a working chip, an accelerated test and the hottest step in making its wiring, at zero pressure. The current's force isn't calculated here. Lengths are in Å, volumes in Å³, charges in e and moments in μB. Bader charges are rough, and are left out where the program found their basins unstable.", "search": {"about": "The potential tried the extra atom's hops, alone and in exchange with a neighbour. The defect could have at most two further misplaced atoms or empty sites, within about 5 Å, and no deeper than 1.6 Å. That width left out its displaced neighbours. A second search, from another seed, went on from the first. It sought no saddle over 7 eV. r²SCAN screened the likely hops by single points, and refined the lowest routes by climbing-image elastic bands.", "on the potential": {"forms": 3, "elastic bands": 7}, "in r²SCAN": {"single points": 5, "relaxations": 2, "elastic bands": 3}}, "supercell": [[11.3745, -5.41, 0.0], [0.0, 10.8201, 0.0], [0.0, 0.0, 24.0]], "top layers of the clean face, in r²SCAN": {"Al": {"mean moment": 0.0}, "Hf": {"mean moment": -0.02}}, "forms, with energies over each method's lowest": [{"form": 1, "energy, eV": {"r²SCAN": 0.0, "PBEsol": 0.0, "RPBE": 0.0}, "in r²SCAN": {"parts": [{"part": "Al adatom", "height over the top": 1.11, "straight beneath": "Hf, 3.2 down", "neighbours": {"Al": "2 at 2.53", "Hf": "2 at 2.82, 1 at 3.23"}}], "structure": {"elements, in order": "Al14Hf14Al22Hf21", "positions": [[1.6249, 0.7599, 6.5], [3.2498, 4.6502, 8.6358], [3.2498, 6.1699, 6.5], [4.8748, -0.7598, 8.6358], [4.8748, 0.7599, 6.5], [6.4997, 4.6502, 8.6358], [6.4997, 6.1699, 6.5], [8.1246, -0.7598, 8.6358], [8.1246, 0.7599, 6.5], [9.7495, 4.6502, 8.6358], [9.7495, 6.1699, 6.5], [0.0, 4.6502, 8.6358], [0.0, 6.1699, 6.5], [1.6249, -0.7598, 8.6358], [1.6249, 3.6488, 6.5], [3.2498, 1.7612, 8.6358], [3.2498, 9.0588, 6.5], [4.8748, 7.1712, 8.6358], [4.8748, 3.6488, 6.5], [6.4997, 1.7612, 8.6358], [6.4997, -1.7612, 6.5], [8.1246, -3.6488, 8.6358], [8.1246, 3.6488, 6.5], [9.7495, 1.7612, 8.6358], [9.7495, -1.7612, 6.5], [0.0, 1.7612, 8.6358], [0.0, 9.0588, 6.5], [1.6249, 7.1712, 8.6358], [1.5975, 0.7494, 10.7828], [3.2105, 4.6399, 12.8742], [2.0704, 0.6577, 15.2351], [3.2274, 6.1626, 10.7758], [4.897, -0.7841, 12.8414], [3.2532, 5.9666, 15.1618], [4.8978, 0.7369, 10.7522], [6.4769, 4.6258, 12.8414], [4.9255, 0.5472, 15.1169], [6.4769, 6.1469, 10.7522], [8.164, -0.7702, 12.8741], [6.4484, 5.9574, 15.1167], [8.1467, 0.7525, 10.7757], [9.6957, 4.6729, 12.9118], [8.1226, 0.5566, 15.1617], [9.7768, 6.1595, 10.7828], [-0.0002, 4.6436, 12.8859], [9.304, 6.0673, 15.2353], [0.0002, 6.1688, 10.7869], [1.6789, -0.7373, 12.9119], [-0.0013, 6.0748, 15.1722], [-0.0001, 1.6757, 16.2641], [1.62, 3.6093, 10.7492], [3.294, 1.7486, 12.8802], [1.589, 3.5876, 14.9345], [3.239, 9.0281, 10.7626], [4.875, 7.1213, 12.9426], [3.3409, 8.9331, 14.8517], [4.8531, 3.608, 10.7532], [6.4994, 1.711, 12.9431], [4.8503, 3.5237, 14.8344], [6.5212, -1.8021, 10.7533], [8.0802, -3.6617, 12.8804], [6.5241, -1.8859, 14.8341], [8.1355, 3.618, 10.7627], [9.7582, 1.768, 12.9928], [8.0336, 3.5231, 14.8515], [9.7544, -1.8006, 10.7491], [0.0, 1.6974, 13.0383], [9.7851, -1.8231, 14.9346], [0.0, 9.0389, 10.7933], [1.6161, 7.1776, 12.994], [-0.0002, 9.2091, 14.9213]]}}}], "hops, with energies likewise": [{"hop": 1, "from form": 1, "to form": 1, "moves": ["Al goes 1.87 Å, from off the sites to Al's site", "Al goes 1.87 Å, from Al's site to off the sites"], "saddle, eV": {"r²SCAN": 0.54, "PBEsol": 0.45, "RPBE": 0.45}, "r²SCAN Vineyard prefactor from form 1, THz": 12.0}, {"hop": 2, "from form": 1, "to form": 1, "moves": ["Al goes 5.65 Å"], "saddle, eV": {"r²SCAN": 1.78, "PBEsol": 1.69, "RPBE": 1.62}, "r²SCAN Vineyard prefactor from form 1, THz": 150.0, "note": "To within 0.15 Å, its saddle is also that of this hop in another orientation, and they share its rate in the diffusion."}], "directions": {"along [100]": {"the hops in one period of r²SCAN's route, each in some orientation and sense": [1], "limiting hop": {"r²SCAN": 1, "PBEsol": 1, "RPBE": 1}, "migration barrier, eV": {"r²SCAN": 0.54, "PBEsol": 0.45, "RPBE": 0.45, "spread": "0.09 eV, or 18% of their mean size"}, "rates": {"r²SCAN unstable mode, i THz": 2.8, "r²SCAN Vineyard prefactor from form 1, in the fixed cell, THz": 12.0, "log10 of the passages over one such saddle each way, per second, over the number of defects in the lowest form": {"100 °C": {"r²SCAN": 5.8, "PBEsol": 7.0, "RPBE": 7.0, "spread": 1.2}, "300 °C": {"r²SCAN": 8.3, "PBEsol": 9.1, "RPBE": 9.1, "spread": 0.8}, "400 °C": {"r²SCAN": 9.0, "PBEsol": 9.7, "RPBE": 9.7, "spread": 0.7}}}, "log10 of the defect's own diffusion coefficient at 300 °C, in cm²/s": {"r²SCAN": -6.7, "PBEsol": -5.9, "RPBE": -5.9}, "limiting saddle, in r²SCAN": {"moving atoms": [{"element": "Al", "off the straight line": 0.12, "neighbours": {"Al": "1 at 2.51, 1 at 2.56", "Hf": "1 at 2.86, 1 at 2.95, 1 at 3.07, 1 at 3.14"}}, {"element": "Al", "off the straight line": 0.12, "neighbours": {"Al": "1 at 2.51, 1 at 2.56", "Hf": "1 at 2.86, 1 at 2.95, 1 at 3.07, 1 at 3.14"}}], "structure": {"elements, in order": "Al14Hf14Al22Hf21", "positions": [[1.6249, 0.7599, 6.5], [3.2498, 4.6502, 8.6358], [3.2498, 6.1699, 6.5], [4.8748, -0.7598, 8.6358], [4.8748, 0.7599, 6.5], [6.4997, 4.6502, 8.6358], [6.4997, 6.1699, 6.5], [8.1246, -0.7598, 8.6358], [8.1246, 0.7599, 6.5], [9.7495, 4.6502, 8.6358], [9.7495, 6.1699, 6.5], [0.0, 4.6502, 8.6358], [0.0, 6.1699, 6.5], [1.6249, -0.7598, 8.6358], [1.6249, 3.6488, 6.5], [3.2498, 1.7612, 8.6358], [3.2498, 9.0588, 6.5], [4.8748, 7.1712, 8.6358], [4.8748, 3.6488, 6.5], [6.4997, 1.7612, 8.6358], [6.4997, -1.7612, 6.5], [8.1246, -3.6488, 8.6358], [8.1246, 3.6488, 6.5], [9.7495, 1.7612, 8.6358], [9.7495, -1.7612, 6.5], [0.0, 1.7612, 8.6358], [0.0, 9.0588, 6.5], [1.6249, 7.1712, 8.6358], [1.6249, 0.7356, 10.7828], [3.2429, 4.6618, 12.8759], [2.8821, 1.2567, 15.7844], [3.2209, 6.18, 10.7853], [4.9315, -0.7483, 12.8836], [3.3365, 6.0266, 15.1828], [4.8824, 0.7392, 10.7599], [6.4387, 4.617, 12.8596], [5.284, 0.5737, 15.2076], [6.4693, 6.1489, 10.7604], [8.1856, -0.793, 12.8596], [6.4141, 5.912, 15.1337], [8.155, 0.7389, 10.7603], [9.6927, 4.6618, 12.8837], [8.2102, 0.502, 15.1337], [9.7419, 6.1492, 10.7599], [0.0069, 4.6619, 12.8759], [9.3401, 5.9838, 15.2077], [0.029, 6.1801, 10.7853], [1.6249, -0.7024, 12.9744], [-0.0866, 6.0267, 15.1828], [0.3675, 1.2567, 15.7845], [1.6249, 3.6033, 10.7532], [3.2774, 1.7422, 12.902], [1.6249, 3.6764, 14.9271], [3.2391, 9.0501, 10.7948], [4.8703, 7.1753, 12.9543], [3.3506, 9.0968, 14.9079], [4.8592, 3.6073, 10.7393], [6.5341, 1.7241, 12.8865], [4.7945, 3.488, 14.8922], [6.511, -1.7999, 10.7608], [8.0901, -3.6859, 12.8865], [6.5847, -1.94, 14.833], [8.1133, 3.6101, 10.7608], [9.754, 1.7653, 12.9543], [8.0396, 3.4701, 14.833], [9.765, -1.8027, 10.7394], [-0.0275, 1.7422, 12.902], [9.8297, -1.9221, 14.8921], [0.0107, 9.0501, 10.7948], [1.6249, 7.188, 13.0568], [-0.1008, 9.0969, 14.908]]}}}, "across [100]": {"the hops in one period of r²SCAN's route, each in some orientation and sense": [2], "limiting hop": {"r²SCAN": 2, "PBEsol": 2, "RPBE": 2}, "migration barrier, eV": {"r²SCAN": 1.78, "PBEsol": 1.69, "RPBE": 1.62, "spread": "0.16 eV, or 9% of their mean size"}, "rates": {"r²SCAN unstable mode, i THz": 2.7, "r²SCAN Vineyard prefactor from form 1, in the fixed cell, THz": 150.0, "log10 of the passages over one such saddle each way, per second, over the number of defects in the lowest form": {"100 °C": {"r²SCAN": -9.9, "PBEsol": -8.6, "RPBE": -7.7, "spread": 2.2}, "300 °C": {"r²SCAN": -1.5, "PBEsol": -0.7, "RPBE": -0.1, "spread": 1.4}, "400 °C": {"r²SCAN": 0.8, "PBEsol": 1.5, "RPBE": 2.0, "spread": 1.2}}}, "log10 of the defect's own diffusion coefficient at 300 °C, in cm²/s": {"r²SCAN": -16.0, "PBEsol": -15.2, "RPBE": -14.6}, "limiting saddle, in r²SCAN": {"moving atoms": [{"element": "Al", "off the straight line": 1.05, "neighbours": {"Hf": "2 at 2.77", "Al": "1 at 3.00"}, "moment": 0.11}], "structure": {"elements, in order": "Al14Hf14Al22Hf21", "positions": [[1.6249, 0.7599, 6.5], [3.2498, 4.6502, 8.6358], [3.2498, 6.1699, 6.5], [4.8748, -0.7598, 8.6358], [4.8748, 0.7599, 6.5], [6.4997, 4.6502, 8.6358], [6.4997, 6.1699, 6.5], [8.1246, -0.7598, 8.6358], [8.1246, 0.7599, 6.5], [9.7495, 4.6502, 8.6358], [9.7495, 6.1699, 6.5], [0.0, 4.6502, 8.6358], [0.0, 6.1699, 6.5], [1.6249, -0.7598, 8.6358], [1.6249, 3.6488, 6.5], [3.2498, 1.7612, 8.6358], [3.2498, 9.0588, 6.5], [4.8748, 7.1712, 8.6358], [4.8748, 3.6488, 6.5], [6.4997, 1.7612, 8.6358], [6.4997, -1.7612, 6.5], [8.1246, -3.6488, 8.6358], [8.1246, 3.6488, 6.5], [9.7495, 1.7612, 8.6358], [9.7495, -1.7612, 6.5], [0.0, 1.7612, 8.6358], [0.0, 9.0588, 6.5], [1.6249, 7.1712, 8.6358], [1.6246, 0.75, 10.7742], [3.2625, 4.6418, 12.8704], [1.6439, 0.6056, 15.1609], [3.2531, 6.1597, 10.7748], [4.8815, -0.7686, 12.868], [3.2523, 6.0171, 15.156], [4.879, 0.7482, 10.7744], [6.4932, 4.6416, 12.8679], [4.8553, 0.5932, 15.156], [6.4953, 6.1582, 10.7744], [8.1115, -0.7682, 12.8705], [6.5192, 6.0031, 15.1561], [8.1214, 0.7497, 10.7748], [9.7357, 4.6435, 12.8624], [8.1221, 0.6072, 15.1559], [9.7499, 6.1601, 10.7742], [0.0003, 4.6428, 12.8715], [9.7306, 6.0158, 15.1607], [0.0001, 6.1592, 10.7779], [1.6388, -0.7665, 12.8625], [-0.0001, 6.0463, 15.1417], [-0.0005, 3.7978, 17.1203], [1.6264, 3.6126, 10.755], [3.2543, 1.726, 12.9681], [1.6465, 3.6068, 14.8951], [3.2546, 9.0217, 10.7547], [4.8794, 7.1459, 12.9747], [3.2505, 8.9999, 14.8657], [4.8735, 3.6098, 10.7558], [6.4949, 1.7361, 12.9746], [4.8793, 3.5859, 14.8831], [6.5009, -1.8003, 10.7557], [8.1202, -3.684, 12.968], [6.4951, -1.8243, 14.8833], [8.1199, 3.6117, 10.7546], [9.7466, 1.7314, 12.9739], [8.124, 3.5899, 14.8655], [9.748, -1.7974, 10.7552], [0.0, 1.7047, 12.9712], [9.7279, -1.803, 14.8944], [0.0, 9.0248, 10.7603], [1.6279, 7.1417, 12.9739], [0.0001, 9.0329, 14.8561]]}}}}, "for reference, copper's adatom on (111), calculated alike": {"migration barrier, eV": {"r²SCAN": 0.05, "PBEsol": 0.05, "RPBE": 0.05}, "activation energy, with its formation, eV": {"r²SCAN": 0.94, "PBEsol": 0.99, "RPBE": 0.75}}, "doubts": ["Some of these results are doubtful; see the notes after them."], "notes_on_the_results": {"doubts": ["The search found other magnetic states, lower by up to 0.12 eV in r²SCAN and 0.03 eV in RPBE. Their energies are used, but their structures weren't relaxed again. r²SCAN tends to overstate metals' magnetism.", "In r²SCAN the Al adatom on (001) forms for under 0.15 eV, so in equilibrium this face wouldn't stay as it was cut.", "In r²SCAN the Hf adatom on (001) forms for under 0.15 eV, so in equilibrium this face wouldn't stay as it was cut."]}, "run_times": ["r²SCAN relaxation of the crystal, and its stresses in each functional, in the DFT code (4 atoms): 157 s on 16 vCPUs (AMD EPYC).", "r²SCAN relaxation of the clean face in the DFT code (10 atoms): 12 s on 16 vCPUs (AMD EPYC).", "r²SCAN relaxation (70 atoms): 32 s on 16 vCPUs (AMD EPYC).", "r²SCAN single point, with a search for lower electronic states, in the DFT code, 4 runs (70 to 71 atoms): 57 to 98 s each on one H100.", "PBEsol single point, with a search for lower electronic states, in the DFT code, 4 runs (70 to 71 atoms): 15 to 20 s each on one H100.", "RPBE single point, with a search for lower electronic states, in the DFT code, 4 runs (70 to 71 atoms): 19 to 30 s each on one H100.", "r²SCAN vibrations in the DFT code (70 atoms): 47 s on one H100.", "search for forms and paths on a learned potential, 2 runs (71 atoms): 205 to 325 s each on 16 vCPUs (AMD EPYC, Intel Xeon).", "r²SCAN single points on proposed structures in the DFT code, 2 runs (71 atoms): 10 to 23 s each on one H100.", "r²SCAN relaxation, 2 runs (71 atoms): 14 to 18 s each on one H100.", "r²SCAN climbing-image elastic band in the DFT code, 3 runs (71 atoms): 33 to 63 s each on one H100.", "r²SCAN vibrations, for some of the atoms, in the DFT code, 6 runs (71 atoms): 112 to 121 s each on one H100."]}